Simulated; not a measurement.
{"formula": "Bi2O2Se", "space_group": "C2/c", "property": "point defect", "of": {"defect": "Se vacancy"}, "method": {"name": "HSE06 supercell at one k-point, with the atoms held where r²SCAN+rVV10 left them after a search in PBEsol, and corrected for its size", "program": "VASP 6.6.1, with our DFT code for the band gap and the permittivities, and pydefect 0.10.1 for the correction", "known_error": "Seven anion vacancies' levels were 0.5 eV from measured ones on average."}, "notes": ["Charges from +2 to 0 were calculated, in a supercell of 50 atoms whose images lie 9.7 Å apart. There, at one mean-value k-point, away from Γ, VASP relaxed five defect structures with PBEsol, and then, with r²SCAN+rVV10, the best at each charge that the defect held. A relaxation stops, often at its first step in the second functional, once it is predicted to gain under 4 meV more in the first or 8 meV in the second, and that gain is counted. One that runs out of steps may have up to 50 meV left. The size correction (after Kumagai and Oba) uses a static permittivity of 26 to 99 by axis.", "A shallow level's depth isn't the hybrid's own, since the model takes its mass and permittivity from the study in r²SCAN.", "The remaining notes are on the crystal's structure and ground state.", "Without spin–orbit coupling, the gap in r²SCAN+rVV10 of a compound of Pb, Bi or Po can be far wider than the real one, as it is in PbTe and Bi₂Te₃.", "With spin–orbit coupling a gap in r²SCAN+rVV10 is usually too narrow, so it needn't be nearer the real one than the gap without."], "caution": "Some of these results are doubtful; see the notes after them.", "structure": {"cell": {"a": 9.985, "b": 6.789, "c": 6.963, "beta": 123.51}, "sites": [["Bi", "8f", 0.1355, 0.1845, 0.1679], ["O", "8f", 0.1146, 0.0965, 0.4808], ["Se", "4e", 0, 0.576, 0.25]], "relaxed_in": "r²SCAN+rVV10", "starting_structure": "a calculated one from the Alexandria database"}, "values": {"host_band_gap_eV": 1.61, "stable_charges": [2, 1, 0], "further_charges_may_be_stable": true, "transition_levels": [{"charges": "+2/+1", "above_valence_band_eV": 1.61, "below_conduction_band_eV": 0.0, "kind": "shallow donor"}, {"charges": "+1/0", "above_valence_band_eV": 1.61, "below_conduction_band_eV": 0.0, "kind": "shallow donor"}]}, "ground_state": {"method": "r²SCAN+rVV10", "program": "our DFT code", "energy_above_hull_meV_per_atom": 127, "magnetic_order": "none"}, "repeats": [{"of": "the study of a defect in HSE06", "report": ["Our DFT code repeated one HSE06 run for each charge that counts, on the structure that was picked from VASP's runs, with its own PAW files. Counting from the valence-band top, it has (+2/+1) shallow, under 0.01 eV from the conduction-band bottom by a hydrogen-like model (shallow, under 0.01 eV from the conduction-band bottom by a hydrogen-like model); (+1/0) shallow, under 0.01 eV from the conduction-band bottom by a hydrogen-like model (shallow, under 0.01 eV from the conduction-band bottom by a hydrogen-like model). VASP's values are in brackets. Any hydrogen-like estimate comes from our DFT code's own mass. The gap, the step from the supercell's k-point to the true valence-band top and the permittivity weren't repeated. Our DFT code's orbitals weren't examined, so VASP's runs decide which states count. A shallow level is a hydrogen-like estimate, and the search for a deeper state wasn't repeated.", "VASP finds no acceptor level, and the states that our DFT code repeated give none.", "The repeat doesn't remove any doubt that the notes give."], "run_times": {"this_calculation": ["Our DFT code, HSE06 single point, 2 runs (1 k-point): 97 s (49 atoms, charged cell) and 1.7 min (50 atoms) on 16 vCPUs (Intel Xeon).", "pydefect, finite-size charge corrections: 3 s on 4 vCPUs (AMD EPYC).", "Our DFT code, r²SCAN+rVV10 single point with band energies (10 atoms, 100 k-points, bands at 26 k-points): 17 s on 4 vCPUs (Intel Xeon).", "Together these used 54 vCPU-minutes."]}}], "notes_on_the_results": {"notes": ["From another starting structure this defect rearranged the whole cell, so a lower form exists, its energies are upper limits, and its levels may be wrong.", "VASP then ran HSE06 on two of the defect's structures and on the perfect cell, with the atoms held. Those are the states that were stable in r²SCAN or might become so, and the hybrid hasn't tested any other charge. The valence-band top is the perfect cell's highest level, moved by r²SCAN's step from its k-point to the true top, and the gap of 1.6 eV is HSE06's by our DFT code. These values leave out spin–orbit coupling, which narrows the ground state's gap by 0.18 eV.", "As the Fermi level rises through the gap, the defect's charge goes from +2 to +1, then 0. (+2/+1) is shallow: no deeper state of its electron was found, and a hydrogen-like model with a calculated band mass of 0.31 free-electron masses binds it by under 0.01 eV. (+1/0) is shallow: no deeper state of its electron was found, and a hydrogen-like model with a calculated band mass of 0.31 free-electron masses binds it by under 0.01 eV. No negative state was found to be stable in the gap.", "Counting from the valence-band top, the study from r²SCAN+rVV10's energies, in the same gap, has (+2/+1) shallow, under 0.01 eV from the conduction-band bottom by a hydrogen-like model; (+1/0) shallow, under 0.01 eV from the conduction-band bottom by a hydrogen-like model.", "At a charge of +2, its 6 nearest Bi (at first 2.93 to 3.44 Å away) move by up to 0.2 Å outwards, and its 6 nearest O (at first 3.43 to 3.53 Å away) move by up to 0.2 Å inwards.", "In HSE06 some of the charge is in a band at a charge of +1, so that state is left out.", "No run was made at a negative charge, since the search stops where PBEsol shows no level of the defect's own for more electrons, so such a state isn't ruled out.", "These further numbers aren't settled. A state at a charge of +1 isn't counted, since some of the charge is in a band. If it is counted, then by HSE06's own states, at +2 and +1, (+2/+1) lies 0.18 eV inside the conduction band. The energy of so spread an electron depends on the cell. At its one k-point, the perfect crystal's lowest empty level lies 0.30 eV above the conduction-band bottom, and the electron gains up to 0.13 eV by exchange with itself.", "The study in r²SCAN has these doubts, which the hybrid hasn't tested. With the Fermi level at the valence-band top, O on Se's site and a distant vacancy of O together cost 0.9 eV less, so there this vacancy may turn into such a pair.", "The remark that a lower form exists rests on a run at a charge of −2, beyond the charges that were calculated here. So a further charge may be stable, but that doesn't show a lower form at any of these.", "The remaining notes are on the crystal's structure and ground state.", "The crystal lies 127 meV per atom above another structure of this formula, one from the Materials Project in space group I4/mmm."]}, "run_times": {"this_property": ["Our DFT code, r²SCAN single point, 2 runs (10 atoms): 6 s (48 k-points) and 16 s (6×6×6 k-mesh) on 4 vCPUs (AMD EPYC).", "Our DFT code, r²SCAN single point with band energies, 3 runs (10 atoms, 48 k-points): from 7 s (bands at 48 k-points) to 12 s (bands at 98 k-points) on 4 vCPUs (AMD EPYC), summing to 26 s.", "Our DFT code, HSE06 single point with band energies (10 atoms, 80 k-points, bands at 8 k-points): 2.4 min on 16 vCPUs (AMD EPYC).", "Our DFT code, r²SCAN single point with band energies (10 atoms, 100 k-points, bands at 4 k-points): 19 s on 4 vCPUs (AMD EPYC).", "Our DFT code, r²SCAN DFPT Γ-point phonons, permittivity and Born charges with their ground state (10 atoms, 80 k-points, further k-points of its own for the field's response): 72 s on 16 vCPUs (AMD EPYC).", "pydefect, finite-size charge corrections, 6 runs: 2 to 3 s each on 4 vCPUs, summing to 14 s.", "Its runs, timed or not, include those on the perfect crystal, and the semilocal search for the defect's structures."]}}